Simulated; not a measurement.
{"formula": "AsP5", "space_group": "Cm", "property": "point defect", "of": {"defect": "Si on P's site", "site": ["P", "2a", 0.6025, 0, 0.701]}, "method": {"name": "DD-RSH-CAM supercell at one k-point, with the atoms held where r²SCAN+rVV10 left them after a search in PBEsol, and corrected for its size", "program": "VASP 6.6.1, with our DFT code for the band gap and the permittivities, our DFT code for the step to the valence-band top, and pydefect 0.10.1 for the correction", "known_error": "Four deep acceptors' levels were 0.4 to 1.2 eV deeper than measured. Any check of this hybrid's levels against measurement, here or in the notes, used r²SCAN's step from the supercell's highest filled level to the valence-band top. None was repeated with the hybrid's own step, which is used here. That step is calculated in our DFT code, and is taken to be the same in VASP."}, "notes": ["Only the nearest neighbours are listed, so longer bonds may be left out.", "A shallow level's depth isn't the hybrid's own, since the model takes its mass and permittivity from the study in r²SCAN."], "caution": "Some of these results are doubtful; see the notes after them.", "values": {"host_band_gap_eV": 0.72, "stable_charges": [0, -1], "transition_levels": [{"charges": "0/-1", "above_valence_band_eV": 0.05, "below_conduction_band_eV": 0.67, "kind": "shallow acceptor"}]}, "structure": {"cell": {"a": 10.765, "b": 3.351, "c": 8.118, "beta": 121.87}, "sites": [["As", "2a", 0, 0, 0], ["P", "2a", 0.0369, 0, 0.4886], ["P", "2a", 0.2589, 0, 0.1387], ["P", "2a", 0.4263, 0, 0.7675], ["P", "2a", 0.6025, 0, 0.701], ["P", "2a", 0.7919, 0, 0.3449]], "relaxed_in": "r²SCAN+rVV10", "starting_structure": "a calculated one from the Alexandria database"}, "ground_state": {"method": "r²SCAN+rVV10", "program": "our DFT code", "energy_above_hull_meV_per_atom": 30, "magnetic_order": "none"}, "notes_on_the_results": {"notes": ["Those differ slightly, which adds to the error of any difference between the runs, and can by itself fail a check.", "Charges from +1 to −1 were calculated, in a supercell of 48 atoms whose images lie 10.5 Å apart. There, at one mean-value k-point, away from Γ, VASP relaxed nine defect structures with PBEsol, and then, with r²SCAN+rVV10, the best at each charge that the defect held. A relaxation stops, often at its first step in the second functional, once it is predicted to gain under 4 meV more in the first or 8 meV in the second, and that gain is counted. One that runs out of steps may have up to 50 meV left. The size correction (after Kumagai and Oba) uses a static permittivity of 8.3 to 12.9 by axis, from our DFT code's perturbation theory with r²SCAN. That functional gives this crystal a direct gap of only 0.41 eV, so the permittivity is a rough one, from a coarse k-mesh that avoids the points of high symmetry. Of three sites it is on the one that is lowest at a charge of −1, by 0.10 and 0.14 eV in PBEsol. Its other charges were started only there, and on another site its levels may differ. Of the five sites that P has, only three were calculated.", "VASP then ran DD-RSH-CAM on two of the defect's structures and on the perfect cell, with the atoms held. Those are the states that were stable in r²SCAN or might become so, and the hybrid hasn't tested any other charge. The valence-band top is the perfect cell's highest level, moved by DD-RSH-CAM's own step from its k-point to the true top, and the gap of 0.7 eV is DD-RSH-CAM's by our DFT code. The step from the perfect cell's highest filled level to the valence-band top is 0.40 eV, by two DD-RSH-CAM runs in our DFT code on r²SCAN+rVV10's structures: the perfect supercell at its one k-point, and the crystal's own cell on a k-mesh. Having only one k-point shifts that level, usually downwards through the exact exchange, and counting the step from it cancels that error. DD-RSH-CAM's share of exact exchange falls from 100% at short range to 8% at long range, which is the inverse of the crystal's electronic permittivity, and is half way between at 0.4 Å.", "As the Fermi level rises through the gap, the defect's charge goes from 0 to −1. (0/−1) is shallow: no deeper state of its hole was found, and a hydrogen-like model with a calculated band mass of 0.46 free-electron masses binds it by roughly 0.053 eV. No positive state was found to be stable in the gap.", "Counting from the valence-band top, the study from r²SCAN+rVV10's energies, in HSE06's gap of 0.8 eV, has (0/−1) shallow, about 0.053 eV from the valence-band top by a hydrogen-like model.", "At a charge of −1, it has 3 P at 2.31 Å, where P had 3 P at 2.23 Å.", "The remaining notes are on the crystal's structure and ground state.", "In r²SCAN+rVV10, a gap as narrow as this crystal's is often half the real one, or less."]}, "run_times": {"this_property": ["Our DFT code, r²SCAN DFPT permittivity and Born charges with their ground state (6 atoms, 300 k-points, further k-points of its own for the field's response): 51 s on 16 vCPUs (AMD EPYC).", "Our DFT code, RPA@r²SCAN dielectric matrix at one q-point with its ground state (6 atoms, 5 k-points, 1,116 empty bands, 150 eV screening cutoff): 12 s on 16 vCPUs (AMD EPYC).", "Our DFT code, DD-RSH-CAM single point (6 atoms, 135 k-points): 73 s on 16 vCPUs (Intel Xeon).", "Our DFT code, DD-RSH-CAM's screened stand-in single point with band energies (6 atoms, 135 k-points, bands at 6 k-points): 84 s on 16 vCPUs (AMD EPYC).", "Our DFT code, r²SCAN single point, 2 runs (6 atoms): 6 s (81 k-points) and 12 s (300 k-points) on 4 vCPUs (AMD EPYC).", "Our DFT code, r²SCAN single point with band energies (6 atoms, 200 k-points, bands at 285 k-points): 12 s on 16 vCPUs (AMD EPYC).", "Our DFT code, r²SCAN single point with band energies (6 atoms, 200 k-points, bands at 16 k-points): 11 s on 4 vCPUs (AMD EPYC).", "Our DFT code, HSE06 single point with band energies (6 atoms, 135 k-points, bands at 5 k-points): 1.9 min on 16 vCPUs (Intel Xeon).", "Our DFT code, r²SCAN single point with band energies (6 atoms, 144 k-points, bands at 4 k-points): 5 s on 4 vCPUs (AMD EPYC).", "Our DFT code, r²SCAN DFPT permittivity and Born charges with their ground state (6 atoms, 81 k-points): 38 s on 16 vCPUs (AMD EPYC).", "Our DFT code, r²SCAN DFPT Γ-point phonons with their ground state (6 atoms, 81 k-points): 2.4 min on 16 vCPUs (AMD EPYC).", "pydefect, finite-size charge corrections, 9 runs: 2 to 3 s each on 4 vCPUs (AMD EPYC), summing to 21 s.", "Our DFT code, DD-RSH-CAM single point of the perfect supercell for the step to the valence-band top (48 atoms, 1 k-point): 9 s on 16 vCPUs (Intel Xeon).", "Our DFT code, DD-RSH-CAM single point with band edges for the step to the valence-band top (6 atoms, 160 k-points): 10 s on 16 vCPUs (Intel Xeon).", "Its runs, timed or not, include those on the perfect crystal, and the semilocal search for the defect's structures."]}}